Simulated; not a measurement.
{"formula": "GaAlSb2", "space_group": "P-4m2", "property": "point defect", "of": {"defect": "Sb on Ga's site"}, "method": {"name": "r²SCAN+rVV10 supercell at one k-point, searched from several starting structures in PBEsol, corrected for its size, and set against HSE06's band edges, with the energies of the states that are stable or nearly so from a larger supercell of 96 atoms", "program": "VASP 6.6.1, with our DFT code for the band edges and the permittivity, and pydefect 0.10.1 for the correction", "known_error": "This sort of defect wasn't checked systematically, but donors' levels deeper than 0.1 eV were 0.4 eV from measured ones on average, and anion vacancies' 0.6 eV; formation energies were 0.5 eV off for Schottky and Frenkel pairs, nearly all in halides, and a like calculation of neutral oxygen vacancies was 0.8 eV off; those tests had no larger supercell."}, "notes": ["Charges from +2 to −4 were calculated, in a supercell of 48 atoms whose images lie 11.5 Å apart. There, at one mean-value k-point, away from Γ, VASP relaxed 25 defect structures with PBEsol, and then, with r²SCAN+rVV10, the best at each charge that the defect held. A relaxation stops, often at its first step in the second functional, once it is predicted to gain under 4 meV more in the first or 8 meV in the second, and that gain is counted. One that runs out of steps may have up to 50 meV left. The size correction (after Kumagai and Oba) uses a static permittivity of 13.6.", "Only the nearest neighbours are listed, so longer bonds may be left out.", "The remaining notes are on the crystal's structure and ground state.", "Without spin–orbit coupling, a narrow gap in r²SCAN+rVV10 of a compound of Sb, Te, Hg or Tl can be too wide as well as too narrow.", "With spin–orbit coupling a gap in r²SCAN+rVV10 is usually too narrow, so it needn't be nearer the real one than the gap without."], "caution": "Some of these results are doubtful; see the notes after them.", "values": {"host_band_gap_eV": 1.1, "stable_charges": null, "transition_levels": [{"charges": "+2/+1", "above_valence_band_eV": 0.24, "below_conduction_band_eV": 0.86}, {"charges": "+1/0", "above_valence_band_eV": null, "below_conduction_band_eV": null}], "formation_energy_with_fermi_level_at_valence_band_top_eV": {"+2": 0.53, "+1": 0.77, "0": null, "-2": 4.33}, "formation_energy_with_fermi_level_in_mid_gap_eV": 1.32, "growth_for_these_energies": {"favours_the_defect": "most", "chemical_potentials_from_elements_at_0_K_eV": {"Sb": 0.0, "Ga": -0.41}, "in_equilibrium_with": ["elemental Sb", "solid AlSb from the Materials Project"]}, "opposite_growth": {"chemical_potentials_from_elements_at_0_K_eV": {"Sb": -0.41, "Ga": 0.0}, "in_equilibrium_with": ["elemental Ga", "solid AlSb from the Materials Project"], "adds_to_formation_energy_eV": 0.83}, "unpaired_electrons": {"+2": 0, "+1": 1, "0": 0}}, "structure": {"cell": {"a": 4.338, "c": 6.129}, "sites": [["Ga", "1a", 0, 0, 0], ["Al", "1c", 0.5, 0.5, 0.5], ["Sb", "2g", 0, 0.5, 0.2487]], "relaxed_in": "r²SCAN+rVV10", "starting_structure": "an ordered model of a disordered alloy, made by putting other elements into a structure from the Materials Project or the Crystallography Open Database and relaxing it with the learned potential PET-OMat"}, "ground_state": {"method": "r²SCAN+rVV10", "program": "our DFT code", "energy_above_hull_meV_per_atom": 4, "magnetic_order": "none"}, "notes_on_the_results": {"notes": ["Aligned by the mean electrostatic potential, HSE06's valence-band top lies 0.17 eV below r²SCAN+rVV10's, and its conduction-band bottom 0.20 eV above r²SCAN+rVV10's, whose gap is 0.73 eV with the supercell's settings. These values leave out spin–orbit coupling, which narrows the ground state's gap by 0.21 eV. Unless it is said below, a deep level stays put while those edges move, so its depth changes by that edge's shift.", "With r²SCAN+rVV10, VASP also relaxed the states that are stable or nearly so in a larger supercell, of 96 atoms whose images lie 15.0 Å apart, and corrected them likewise. That changed their energies by −0.02 eV at +2, −0.10 eV at +1 and −0.22 eV at 0. The results include those changes, while the structures, the relaxation that follows a capture and the energy of any state that wasn't run there are the first cell's. Counting from the valence-band top, the first cell alone gave (+2/+1) at 0.32 eV; (+1/0) at 0.70 eV. Not all of that is settled. A still larger cell might move (+1/0) and the formation energy by up to as much again, either way.", "Not every state passed its checks in the larger supercell: at a charge of −1, a carrier that was held in the first cell didn't stay localised there. So that cell gives no settled energy at a charge of −1. Any figure for that charge is only rough, and takes its change from the nearest states that passed, as −0.22 eV at −1.", "It isn't known whether the defect can turn negative.", "At a charge of +2, it has 4 Sb at 2.84 Å, where Ga had 4 Sb at 2.65 Å. At a charge of +1, with one unpaired electron and 76% of the atoms' spin on five Sb, it has 4 Sb at 2.87 to 2.90 Å, where Ga had 4 Sb at 2.65 Å. At a charge of 0, it has 4 Sb at 2.90 to 2.95 Å, where Ga had 4 Sb at 2.65 Å.", "At a charge of −2 it or the atoms near it can rearrange, but the best such structure that was found seems to miss being stable by 0.77 eV (which isn't settled) where it comes nearest: it has 1 Al at 2.84 Å and 3 Sb at 2.87 to 3.11 Å, where Ga had 4 Sb at 2.65 Å, and lies 1.2 Å off the site, and one Sb atom has moved 1.3 Å away from the defect's site.", "These energies put the crystal 4 meV per atom above its competing phases of other formulas, which is within the functional's error, so it is taken as level with them, which narrows the chemical potentials' range or fixes them.", "The following capture's numbers are only for information, and aren't settled, since the energy of one of its two charges isn't. At a charge of 0 the defect can capture a hole from the valence-band top, which frees 0.59 eV. The atoms then move, by 3.0 amu^½ Å in mass-weighted distance, and give 0.09 eV to phonons, so the emission peaks at 0.50 eV. They relax too little within the cell for the phonons' energy to be told from noise, but by a classical estimate the band is 0.16 eV wide at half its height at 300 K. As it came, that energy is 21 meV, for a Huang–Rhys factor of 4.5, which is only for information. The two states' parabolas cross 0.66 eV up, which is the classical barrier to capture without light. Any error in HSE06's gap passes into these energies. With so little relaxation the barrier can't be told from noise either. In our tests in GaN, this method's emission peaks were 0.15 to 0.9 eV too low.", "That near the valence-band top, and at so high a charge, (+2/+1) may not lie in the gap at all, given the error of the correction for the cell's size.", "This method gives each carrier all of its band edge's move from r²SCAN to HSE06, or none of it, though a carrier may really take a part. Carriers that several atoms near the defect share, or that spread widely only in the larger supercell, are given none, which may leave the calculated state too low at a charge of +2, 0 and −1. So the energy at a charge of 0 turns on that, and isn't settled. That leaves the list of stable charges and the level (+1/0) unsettled.", "These further numbers aren't settled. At a charge of +1 the search for a trapped electron found one that is bound by 0.72 eV, but only 19% of it lies on its leading atom. The distortion that traps the electron costs 0.11 eV, so that its light would peak at 0.27 eV.", "These numbers aren't settled, and are only for information. The charges that came out stable are +2, +1 and 0. With the Fermi level at the valence-band top, the formation energy came out at 1.36 eV at a charge of 0 and 2.73 eV at −1. Counted from the valence-band top, the runs put the level (+1/0) at 0.59 eV.", "With the Fermi level at the valence-band top, the formation energy is 6.07 eV at a charge of −3 and 7.76 eV at −4. By these runs those charges are never stable, and in a larger cell the defect may not keep them.", "Another form of this crystal is 1 meV per atom lower, so this one may be unstable to a distortion that this supercell can't hold."]}, "run_times": {"this_property": ["Our DFT code, r²SCAN single point, 2 runs (4 atoms): 5 s (72 k-points) and 13 s (360 k-points) on 4 vCPUs.", "Our DFT code, r²SCAN single point with band energies, 5 runs (4 atoms, 245 k-points): from 7 s (bands at 7 k-points) to 17 s (bands at 100 k-points) on 4 vCPUs, summing to 53 s.", "Our DFT code, HSE06 single point with band energies (4 atoms, 108 k-points, bands at 2 k-points): 31 s on 16 vCPUs (Intel Xeon).", "Our DFT code, r²SCAN DFPT Γ-point phonons, permittivity and Born charges with their ground state (4 atoms, 245 k-points, 1,568-point k-mesh for the density and further k-points of its own for the field's response): 66 s on 16 vCPUs (Intel Xeon).", "pydefect, finite-size charge corrections, 36 runs: 1 to 3 s each on 4 vCPUs, summing to 74 s.", "Its runs, timed or not, include those on the perfect crystal, and any on an element, but not those behind its hull of competing phases."]}}